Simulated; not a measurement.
{"formula": "Li2O2", "space_group": "P-62m", "property": "point defect", "of": {"defect": "O vacancy", "site": ["O", "4h", "1/3", "2/3", 0.1917]}, "method": {"name": "r²SCAN supercell at one k-point, searched from several starting structures in PBEsol, corrected for its size, and set against HSE06's band edges", "program": "VASP 6.6.1, with our DFT code for the band edges and the permittivity, and pydefect 0.10.1 for the correction", "known_error": "Seven anion vacancies' levels were 0.6 eV from measured ones on average; formation energies were 0.5 eV off for Schottky and Frenkel pairs, nearly all in halides, and a like calculation of neutral oxygen vacancies was 0.8 eV off."}, "notes": ["The remaining notes are on the crystal's structure and ground state.", "The gap in r²SCAN is typically 20 to 30% too narrow, by our tests."], "caution": "Some of these results are doubtful; see the notes after them.", "values": {"stable_charges": null, "transition_levels": null, "formation_energy_with_fermi_level_at_valence_band_top_eV": null, "formation_energy_with_fermi_level_in_mid_gap_eV": null}, "structure": {"cell": {"a": 5.306, "c": 3.953}, "sites": [["Li", "3f", 0.311, 0, 0], ["Li", "3g", 0.6449, 0, 0.5], ["O", "2e", 0, 0, 0.3097], ["O", "4h", "1/3", "2/3", 0.1917]], "relaxed_in": "r²SCAN", "starting_structure": "a guess, made by putting other elements into another crystal's structure, and relaxing or resizing it with learned potentials"}, "ground_state": {"method": "r²SCAN", "program": "our DFT code", "energy_above_hull_meV_per_atom": 14, "magnetic_order": "none"}, "notes_on_the_results": {"notes": ["Charges from +2 to −2 were calculated, in a supercell of 96 atoms whose images lie 9.5 Å apart. There, at one mean-value k-point, away from Γ, VASP relaxed eight defect structures with PBEsol, and then, with r²SCAN, the best at each charge that the defect held. A relaxation stops, often at its first step in the second functional, once it is predicted to gain under 4 meV more in the first or 8 meV in the second, and that gain is counted. One that runs out of steps may have up to 50 meV left. The size correction (after Kumagai and Oba) uses a static permittivity of 6.8 to 11.5 by axis. Of two sites it is on the one that is lowest at a charge of 0, by 0.05 eV in PBEsol. Its other charges were started only there, and on another site its levels may differ.", "The band edges are HSE06's, by our DFT code, 4.2 eV apart. Aligned by the mean electrostatic potential, HSE06's valence-band top lies 0.90 eV below r²SCAN's, and its conduction-band bottom 0.75 eV above r²SCAN's, whose gap is 2.58 eV with the supercell's settings. Unless it is said below, a deep level stays put while those edges move, so its depth changes by that edge's shift.", "The defect's levels aren't settled, since at a charge of −2 a run didn't finish or didn't settle.", "The study goes on without counting those runs of the defect, so none of the numbers below is settled. That leaves no calculated state at a charge of −2, though one there may be stable. It may lie far lower, so any formation energy below may be far too high, and any charge beyond those that were calculated is a guess. As the Fermi level rises through the gap, the defect's charge goes from 0 to −1. (0/−1) lies 2.41 eV above the valence-band top and 1.81 eV below the conduction-band bottom.", "At a charge of 0, its nearest O (at first 1.52 Å away) moves about 0.05 Å inwards. At a charge of −1, with one unpaired electron and 94% of the atoms' spin on eight O, its nearest O (at first 1.52 Å away) moves about 0.05 Å inwards.", "Formation energy, not settled: 0.51 eV with the Fermi level in mid-gap (0.51 eV at the valence-band top and −1.30 eV at the conduction-band bottom), with a chemical potential, counted from the element at 0 K, of −0.11 eV for O, in equilibrium with solid Li₂O from the Materials Project. By these energies the crystal can't form from O₂ at 1000 K and 1 bar (−1.10 eV for O), so the growth that needs the least of that gas is taken, whether or not it is the best. Where the energy is below zero, the defect would form until it had moved the Fermi level.", "At a charge of −1 the defect can capture a hole from the valence-band top, which frees 2.41 eV. Its luminescence isn't settled, since with the atoms held the charge of 0 didn't stay on the defect, so these numbers are only for information. The atoms then move, by 1.3 amu^½ Å in mass-weighted distance, and give 1.58 eV to phonons, so the emission peaks at 0.84 eV. Of that relaxation, 0.21 eV is the correction for the cell's size, mostly for the ions' polarisation beyond it. The motion and its forces are only those within the cell. By the forces that set off that motion, the phonons' mean energy is 77 meV, and so the Huang–Rhys factor is 20. That makes the band 0.82 eV wide at half its height in the cold, and 0.86 eV at 300 K. The two states' parabolas cross 0.11 eV up, which is the classical barrier to capture without light. Any error in HSE06's gap passes into these energies.", "At a charge of −2 at least one starting structure didn't settle, or rearranged the whole cell, and is left out.", "The remaining notes are on the crystal's structure and ground state.", "The crystal lies 14 meV per atom above another structure of this formula, one from the Materials Project in space group P6_3/mmc."]}, "run_times": {"this_property": ["Our DFT code, r²SCAN single point (12 atoms, 150 k-points): 6 s on 4 vCPUs (AMD EPYC).", "Our DFT code, HSE06 single point (12 atoms, 150 k-points): 11 s on 16 vCPUs (AMD EPYC).", "Our DFT code, r²SCAN single point with band energies (12 atoms, 288 k-points, bands at 4 k-points): 7 s on 4 vCPUs (AMD EPYC).", "Our DFT code, r²SCAN DFPT Γ-point phonons, permittivity and Born charges with their ground state (12 atoms, 150 k-points, further k-points of its own for the field's response): 25 s on 16 vCPUs (AMD EPYC).", "pydefect, finite-size charge corrections, 7 runs: 2 s each on 4 vCPUs, summing to 14 s.", "Its runs, timed or not, include those on the perfect crystal, and any on an element, but not those behind its hull of competing phases."]}}